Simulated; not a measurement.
{"formula": "Sr4PCl5", "space_group": "Immm", "property": "orbital make-up of the electronic states", "method": {"name": "r²SCAN+rVV10, with Löwdin's projections of the states", "program": "our DFT code", "known_error": "In our tests on 61 crystals, our DFT code and VASP agreed within 0.05 eV on a centre and 1 point on a share nine times in ten, but another choice of orbitals often changes a share by 10 to 60% of itself, and typically moves a centre by 0.1 eV, or by 0.3 for an early metal's d and 0.7 for a metal's p."}, "notes": ["Our DFT code projects the states on free atoms' orbitals, made orthogonal by Löwdin's method, and our own script averages over energy, so counts and shares are approximate.", "A shell's centre is the mean energy of the middle 80% of its filled states, over all its element's atoms, and its marks are the means around their 10% and 90% points. Its count includes its share of the bonds, so a formally empty shell has one too.", "Energies are from the valence-band top, and states are counted down to −17 eV. A shell may have gaps between its marks, so its centre is a mean and needn't be a level. Weight in a distant band can pull a mark far out, and the centre too.", "The shares of the highest filled and the lowest empty state are means over any states that are degenerate with them. Those within 0.3 eV can differ, since a flatter band nearby can outweigh that state.", "The rest of the states lies in shells that aren't named, such as most elements' outer s, or in no orbital, as between the atoms. Most metals' empty p shells aren't projected on, so their neighbours' counts and shares take in part of that weight.", "The empty d shell of Sr is projected on for the shares, and not for the counts.", "The d shell of Sr is wide enough to take in part of the neighbours' states, so its weight in the filled states can be too high.", "The remaining notes are on the crystal's structure and ground state.", "The gap of a halide in r²SCAN+rVV10 is typically 25 to 35% too narrow, by our tests."], "caution": "The crystal's structure or ground state is in some doubt; see the notes after the results.", "values": {"filled_shells": {"P 3p": {"electrons_per_atom": 5.0, "centre_eV": -0.5, "lower_mark_eV": -0.8, "upper_mark_eV": -0.2}, "Cl 3p": {"electrons_per_atom": 5.8, "centre_eV": -4.32, "lower_mark_eV": -5.0, "upper_mark_eV": -3.6}}, "shares_within_0.3_eV_of_the_valence_band_top_percent": {"P 3p": 72, "Sr 4d": 22, "Cl 3p": 3, "the rest": 4}, "shares_within_0.3_eV_of_the_conduction_band_bottom_percent": {"Sr 4d": 80, "Cl 3p": 2, "P 3p": 1, "the rest": 17}, "shares_of_the_highest_filled_state_percent": {"P 3p": 73, "Sr 4d": 22, "Cl 3p": 3, "the rest": 2}, "shares_of_the_lowest_empty_state_percent": {"Sr 4d": 74, "Cl 3p": 1, "the rest": 25}}, "structure": {"cell": {"a": 4.444, "b": 7.999, "c": 16.793}, "sites": [["Sr", "4g", 0, 0.2534, 0], ["Sr", "4i", 0, 0, 0.3168], ["P", "2c", 0.5, 0.5, 0], ["Cl", "2b", 0, 0.5, 0.5], ["Cl", "8l", 0, 0.2508, 0.1729]], "relaxed_in": "r²SCAN+rVV10", "starting_structure": "a calculated one from the Alexandria database"}, "ground_state": {"method": "r²SCAN+rVV10", "program": "our DFT code", "energy_above_hull_meV_per_atom": 28, "magnetic_order": "none"}, "notes_on_the_results": {"notes": ["The remaining notes are on the crystal's structure and ground state.", "The crystal's relaxation moved far from the starting structure.", "The crystal's relaxation began in space group C2/m with 10 atoms in the primitive cell, and ended within 0.03 Å of the higher symmetry of space group Immm."]}, "run_times": {"this_property": ["Our DFT code, r²SCAN+rVV10 single point with density of states, 2 runs (10 atoms, 144 k-points, 1,352-point k-mesh for the density of states): 24 to 34 s each on 16 vCPUs.", "Of these, the runs added for the analysis of the shells (methods run: r²SCAN+rVV10) used 6.4 vCPU-minutes.", "Of these, the runs added for the analysis of the band edges (methods run: r²SCAN+rVV10) used 9.1 vCPU-minutes.", "A calculation may also rest on runs that weren't added for it."]}}